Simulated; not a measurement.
{"formula": "CrSnO(BO3)", "space_group": "Pnma", "property": "relaxed structure and formation energy", "method": {"name": "r²SCAN+U (U = 1 eV on Cr)", "program": "dft", "known_error": "On oxides and halides with a U in our tests, it missed measured formation enthalpies by 0.03 eV per atom and volumes by 1% on average. Its competing phases and elements may have used any of our builds. Put on one zero, their energies agreed within 0.13 meV per atom in nine of ten, but about one magnetic run in fifty ended in another state."}, "notes": ["A learned potential took the relaxation's first steps, and DFT finished it. No distortion of lower symmetry was looked for, except any that an order of spins or orbitals brings, so the crystal may be unstable against one.", "The values with spin–orbit coupling rest on a further run, with no atom moved and the spins started along c. All the others leave it out.", "The hull is built from a list of measured and predicted phases of these elements, in the same method. Most of those were relaxed by a learned potential and then loosely by DFT, which in a few left the potential's cell as it was.", "The energies of the metals with a U, and of O₂, F₂ and Cl₂, each have a shift that is fitted to measured formation enthalpies.", "A label such as O1 counts that element's sites, in the structure's order.", "Our list of phases has no other structure of this formula, so none was compared.", "In our tests on oxides, the gap in r²SCAN with a U missed measured ones by 0.5 eV on average, and was about as often too wide as too narrow.", "r²SCAN+U can choose the wrong magnetic order, or give one to a crystal that really has none."], "structure": {"cell": {"a": 7.255, "b": 5.869, "c": 7.888}, "sites": [["Cr", "4a", 0, 0, 0], ["Sn", "4c", 0.092, 0.25, 0.3607], ["B", "4c", 0.2792, 0.25, 0.7705], ["O", "4c", 0.1642, 0.25, 0.9091], ["O", "4c", 0.3978, 0.25, 0.3676], ["O", "8d", 0.162, 0.5469, 0.2012]], "relaxed_in": "r²SCAN+U (U = 1 eV on Cr)", "before_relaxation": {"source": "a guess, made by putting other elements into another crystal's structure, and relaxing or resizing it with learned potentials", "space_group": "Pnma", "cell": {"a": 7.291, "b": 5.877, "c": 7.881}, "sites": [["Cr", "4a", 0, 0, 0], ["Sn", "4c", 0.0979, 0.25, 0.3587], ["B", "4c", 0.273, 0.25, 0.7661], ["O", "4c", 0.1588, 0.25, 0.9054], ["O", "4c", 0.4022, 0.25, 0.3665], ["O", "8d", 0.1684, 0.5464, 0.1968]]}}, "values": {"formation_energy_eV_per_atom": -2.255, "energy_above_hull_meV_per_atom": 0, "band_gap_eV": 2.53, "gap_is_direct": false, "least_direct_gap_eV": 2.61, "density_g_per_cm3": 4.86, "volume_Å3_per_atom": 12.0, "magnetic_order": "antiferromagnetic", "kind_of_order_is_decided_in_this_method": true, "net_moment_μB_per_formula_unit": 0.0, "formation_energy_with_spin_orbit_eV_per_atom": -2.251, "band_gap_with_spin_orbit_eV": 2.52, "dimensions_of_bonding": 3, "is_polar": false, "nearest_neighbours_Å": {"B–O": 1.37, "Cr–O": 1.95, "Sn–O": 2.21}, "neighbours": {"Cr": "6 O (2 at 1.95, 2 at 1.99 and 2 at 2.02 Å) [CrO₆ octahedron, angles 82 to 98°]", "Sn": "4 O (2 at 2.21, 1 at 2.22 and 1 at 2.29 Å) [SnO₄, all to one side, with angles of 72, 78, 104 and 129°]", "B": "3 O (1 at 1.37 and 2 at 1.38 Å)", "O1": "1 B at 1.37 Å and 2 Cr at 2.02 Å", "O2": "2 Cr at 1.95 Å (98° apart) and 2 Sn at 2.22 and 2.29 Å", "O3": "1 B at 1.38 Å, 1 Cr at 1.99 Å and 1 Sn at 2.21 Å"}, "shortest_distances_of_other_pairs_Å": {"Cr–Cr": 2.93, "Cr–Sn": 3.27, "Sn–Sn": 3.9}, "lowest_mixture_of_other_formulas": [{"formula": "CrBO3", "space_group": "R-3c", "share_of_atoms": 0.714, "formation_energy_eV_per_atom": -2.55, "structure_is_from": "the Materials Project"}, {"formula": "SnO2", "space_group": "P4_2/mnm", "share_of_atoms": 0.214, "formation_energy_eV_per_atom": -1.968, "structure_is_from": "the Materials Project"}, {"formula": "Sn", "share_of_atoms": 0.071}], "energy_above_that_mixture_meV_per_atom": -12}, "notes_on_the_results": {"notes": ["Through its 6 O, Cr shares edges with 2 Cr and 2 Sn, and corners with 2 Sn and 4 B. Through its 4 O, Sn shares edges with 2 Cr, and corners with 2 Cr, 2 Sn (Sn–O–Sn 127°) and 2 B. Through its 3 O, B shares corners with 4 Cr and 2 Sn.", "The formation energy is relative to Cr's fitted energy, grey Sn, α-rhombohedral B and O₂'s fitted energy.", "The relaxed crystal is itself among the listed phases, one built by analogy with a form of PbCrBO₄.", "Occupations of the d shells' natural orbitals, out of 1 for each spin, with U = 1 eV on Cr: Cr, majority 0.99, 0.98 × 2, 0.32, 0.28 and minority 0.25, 0.22, 0.09, 0.08 × 2.", "The band gap is indirect, from a point near k = (0.11, 0.23, 0) to Γ. At their nearest, the two edges' k-points lie 0.26 Å⁻¹ apart. The least direct gap lies at a point near k = (0.08, 0.12, 0). Here k is in the reciprocal axes of the conventional cell."]}, "run_times": {"relaxation_and_ground_state": ["The learned potential PET-OMat, first guess at the structure, which DFT may not use (28 atoms): 9 s on 4 vCPUs (Intel Xeon).", "r²SCAN+U single point, 6 runs (28 atoms): from 16 s (36 k-points, spin-polarised, light settings) to 29 s (36 k-points, spin-polarised) on 4 vCPUs (AMD EPYC), summing to 2.2 min.", "r²SCAN+U single point, 18 runs (spin-polarised): from 9 s (28 atoms, 36 k-points, light settings) to 46 s (56 atoms, 64 k-points) on 16 vCPUs (AMD EPYC), summing to 6.3 min.", "r²SCAN+U relaxation, 4 runs (spin-polarised): from 22 s (28 atoms, 36 k-points, 6 steps) to 63 s (28 atoms, 128 k-points, 5 steps) on 16 vCPUs, summing to 2.5 min.", "r²SCAN+U single point with band energies, 6 runs (28 atoms, spin-polarised): from 13 s (24 k-points, bands at 20 k-points) to 46 s (128 k-points, bands at 74 k-points) on 16 vCPUs (AMD EPYC), summing to 3.0 min.", "r²SCAN+U+SOC single point with band energies (28 atoms, 24 k-points, bands at 20 k-points): 2.5 min on 16 vCPUs (AMD EPYC).", "Together these used 4.0 vCPU-hours."]}}